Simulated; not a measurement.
{"formula": "TiCo2Ga5", "space_group": "I4/mmm", "property": "electric field gradients and quadrupole couplings", "method": {"name": "r²SCAN", "program": "dft", "known_error": "In our tests on 74 crystals, none a known magnet or with a U, 83 quadrupole couplings lay typically 10% from the measured ones, but small ones can be far off, and in four salts with nearly degenerate d orbitals Fe's Mössbauer splittings were mostly 1.6 to 3 times too large."}, "notes": ["The gradients are for atoms at rest. Vzz is the tensor's principal value of largest size. A coupling is the size of eQVzz/h, for the isotope's tabulated quadrupole moment Q (Stone, IAEA, INDC(NDS)-0833, 2021). A site's number counts its element's sites in the structure's order.", "The gradients are those of the magnetic state, whose order, uneven filling of the orbitals or slight distortion can give a site a gradient or an asymmetry that the structure's symmetry forbids. Where it makes a site's atoms differ, the largest is given. An NQR line leaves out the hyperfine field of that order, which would split it.", "The remaining notes are on the crystal's structure and ground state.", "r²SCAN puts the magnetic metals Cr, Fe and Co too low in energy beside many of their compounds, so one that has been made can seem unstable, most of all where that element is among its competing phases."], "caution": "Some of these results are doubtful; see the notes after them.", "structure": {"cell": {"a": 3.859, "c": 14.589}, "sites": [["Ti", "2a", 0, 0, 0], ["Co", "4e", 0, 0, 0.2397], ["Ga", "2b", 0, 0, 0.5], ["Ga", "8g", 0, 0.5, 0.1447]], "relaxed_in": "r²SCAN", "starting_structure": "a guess, made by putting other elements into a known structure and scaling its cell"}, "values": {"sites": {"Ti": {"Vzz_1e21_V_per_m2": 0.2, "asymmetry": 0.0, "isotope": "49Ti", "quadrupole_coupling_size_MHz": 1.17, "highest_NQR_line_MHz": 0.251}, "Co": {"Vzz_1e21_V_per_m2": -0.6, "asymmetry": 0.0, "isotope": "59Co", "quadrupole_coupling_size_MHz": 6.1, "highest_NQR_line_MHz": 1.31}, "Ga1": {"Vzz_1e21_V_per_m2": 9.18, "asymmetry": 0.0, "Vzz_axis": "along c", "isotope": "69Ga", "quadrupole_coupling_size_MHz": 38.0, "highest_NQR_line_MHz": 19.0}, "Ga2": {"Vzz_1e21_V_per_m2": 5.29, "asymmetry": 0.27, "Vzz_axis": "at right angles to c", "isotope": "69Ga", "quadrupole_coupling_size_MHz": 21.9, "highest_NQR_line_MHz": 11.1}}}, "ground_state": {"method": "r²SCAN", "program": "dft", "energy_above_hull_meV_per_atom": 46, "magnetic_order": "ferromagnetic", "kind_of_order_is_decided_in_this_method": false}, "notes_on_the_results": {"notes": ["By Löwdin's projections, Ga1's p orbital along the axis of Vzz holds 0.57 electrons, and the two across it 0.78 each on average; Ga2's p orbital along the axis of Vzz holds 0.70 electrons, and the two across it 0.81 each on average. These counts move charge from anions to cations, so they compare only between sites with like neighbours, and to about 0.03 electron. In our tests such counts followed large changes of a gradient, but not always those of about 10%.", "At Ti and Co, a coarser mesh of k-points may change the gradient by up to a quarter, or by 0.04 × 10²¹ V/m² where it is small.", "The remaining notes are on the crystal's structure and ground state.", "The magnetic order is undecided, since the lowest states are too close to rank with confidence. DFT often gives a metal weak moments that the real one lacks, so this one's may not be real."]}, "run_times": {"this_property": ["r²SCAN single point with electric field gradients, 2 runs (8 atoms, spin-polarised): 41 s (1,728 k-points) and 82 s (3,888 k-points) on 16 vCPUs (AMD EPYC).", "r²SCAN single point (8 atoms, 800 k-points, spin-polarised): 92 s on 4 vCPUs (AMD EPYC).", "Together these used 39 vCPU-minutes."]}}